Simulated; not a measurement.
{"formula": "Pb3ZrTi2O9", "space_group": "Pmm2", "property": "point defect", "of": {"defect": "interstitial H"}, "method": {"name": "HSE06 supercell at one k-point, with the atoms held where r²SCAN left them after a search in PBEsol, and corrected for its size", "program": "VASP 6.6.1, with our DFT code for the band gap and the permittivities, and pydefect 0.10.1 for the correction", "known_error": "Hydrogen's levels were 0.09 eV from measured ones on average in eight semiconductors, though in wide gaps it came out deep where a shallow state is also seen."}, "notes": ["Charges from +1 to −1 were calculated, in a supercell of 90 atoms whose images lie 9.6 Å apart. There, at one mean-value k-point, away from Γ, VASP relaxed twelve defect structures with PBEsol, and then, with r²SCAN, the best at each charge that the defect held. A relaxation stops, often at its first step in the second functional, once it is predicted to gain under 4 meV more in the first or 8 meV in the second, and that gain is counted. One that runs out of steps may have up to 50 meV left. The size correction (after Kumagai and Oba) uses a static permittivity of 18 to 131 by axis.", "Only its likeliest places were calculated, so a lower one may have been missed. Only the nearest neighbours are listed, so longer bonds may be left out.", "In such a compound of Pb and Ti, HSE06's gap may be too wide as well as too narrow, and the levels' depths err with it.", "The remaining notes are on the crystal's structure and ground state.", "The gap in r²SCAN is typically 20 to 30% too narrow, by our tests."], "caution": "Some of these results are doubtful; see the notes after them.", "structure": {"cell": {"a": 3.965, "b": 11.792, "c": 4.367}, "sites": [["Pb", "1a", 0, 0, 0], ["Pb", "2g", 0, 0.3251, 0.0011], ["Zr", "1d", 0.5, 0.5, 0.5586], ["Ti", "2h", 0.5, 0.1622, 0.5511], ["O", "1b", 0, 0.5, 0.6613], ["O", "1c", 0.5, 0, 0.6529], ["O", "1d", 0.5, 0.5, 0.1114], ["O", "2g", 0, 0.1625, 0.6438], ["O", "2h", 0.5, 0.163, 0.1517], ["O", "2h", 0.5, 0.3231, 0.6486]], "relaxed_in": "r²SCAN", "starting_structure": "a calculated one from the Materials Project"}, "values": {"host_band_gap_eV": 3.39, "stable_charges": [1, -1], "further_charges_may_be_stable": true, "transition_levels": [{"charges": "+1/-1", "above_valence_band_eV": 2.91, "below_conduction_band_eV": 0.48}]}, "ground_state": {"method": "r²SCAN", "program": "our DFT code", "energy_above_hull_meV_per_atom": 23, "magnetic_order": "none"}, "notes_on_the_results": {"notes": ["VASP then ran HSE06 on four of the defect's structures and on the perfect cell, with the atoms held. Those are the states that were stable in r²SCAN or might become so, and the hybrid hasn't tested any other charge. The valence-band top is the perfect cell's highest level, moved by r²SCAN's step from its k-point to the true top, and the gap of 3.4 eV is HSE06's by our DFT code. These values leave out spin–orbit coupling, which narrows the ground state's gap by 0.02 eV.", "As the Fermi level rises through the gap, the defect's charge goes from +1 to −1. (+1/−1) lies 2.91 eV above the valence-band top and 0.48 eV below the conduction-band bottom. It takes more than one electron at once, but there the charge 0 lies 0.09 eV higher, so near that a negative U isn't shown.", "Counting from the valence-band top, the study from r²SCAN's energies, in the same gap, has (+1/−1) at 2.72 eV.", "At a charge of +1, it has 1 O at 0.98 Å. At a charge of −1, it has 1 Pb at 2.14 Å, 2 Zr at 2.16 Å and 3 O at 2.17 to 2.34 Å, and one O atom has moved 1.1 Å away from it.", "At a charge of 0, HSE06 leaves a force of 1.0 eV/Å, net of any in the perfect cell, on an atom of a localised state that misses being stable by 0.09 eV, so that state might gain up to some tenths of an eV by relaxing.", "Another form of this crystal is 2 meV per atom lower, so this one may be unstable to a distortion that this supercell can't hold."]}, "run_times": {"this_property": ["Our DFT code, r²SCAN single point (15 atoms, 50 k-points): 11 s on 4 vCPUs (AMD EPYC).", "Our DFT code, HSE06 single point with band energies (15 atoms, 50 k-points, bands at 5 k-points): 1.9 min on 16 vCPUs (AMD EPYC).", "Our DFT code, r²SCAN single point with band energies (15 atoms, 96 k-points, bands at 4 k-points): 15 s on 4 vCPUs (AMD EPYC).", "Our DFT code, r²SCAN DFPT Γ-point phonons, permittivity and Born charges with their ground state (15 atoms, 72 k-points, further k-points of its own for the field's response): 53 s on 16 vCPUs (AMD EPYC).", "Our DFT code, r²SCAN DFPT Γ-point phonons with their ground state (15 atoms, 288 k-points): 2.2 min on 16 vCPUs (AMD EPYC).", "pydefect, finite-size charge corrections, 22 runs: 3 to 5 s each on 4 vCPUs, summing to 76 s.", "Its runs, timed or not, include those on the perfect crystal, and the semilocal search for the defect's structures."]}}